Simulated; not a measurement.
{"material": "amorphous Sn₁₅Ge₁₄Te₇₁", "nominal_atomic_percent": {"Ge": 14.0, "Sn": 15.0, "Te": 71.0}, "how_its_cells_were_made": "A learned potential (a NEP) cooled 6 melts of about 100 atoms (starting temperature 1200 K) at 0.7 K/ps, under 0.3 GPa, and another, PET-MAD, annealed them. VASP, in r²SCAN+rVV10 without spin, then relaxed each glass's atoms and volume at 0 K. The melts were cooled under a load, which was chosen to bring six trial glasses near their measured densities. So fast a quench leaves more disorder than a real glass has, and the composition may really crystallise or unmix.", "cell": "Number 3 of 6. One cell's values scatter about the glass's.", "atoms_in_the_cell": {"Ge": 14, "Sn": 15, "Te": 71}, "structure": {"method": "A learned potential's quench, last relaxed in r²SCAN+rVV10 by our DFT code.", "cubic_cell_side_angstrom": 15.01, "positions_angstrom": {"Ge": [[2.14, 13.61, 11.7], [2.78, 2.86, 11.06], [11.89, 8.49, 10.28], [15.0, 5.28, 10.1], [5.87, 13.37, 0.47], [2.71, 14.37, 14.04], [13.12, 9.78, 13.27], [13.04, 12.86, 1.02], [13.42, 14.39, 4.91], [9.52, 10.33, 13.1], [4.01, 5.89, 14.64], [13.57, 8.02, 6.55], [0.22, 9.76, 1.23], [15.0, 6.49, 7.86]], "Sn": [[0.77, 14.7, 8.31], [4.84, 11.78, 8.97], [4.47, 9.46, 13.62], [12.02, 1.31, 7.71], [14.06, 1.93, 11.79], [6.42, 5.47, 9.97], [0.35, 10.62, 9.28], [12.61, 1.76, 2.56], [10.65, 4.0, 10.72], [9.01, 13.22, 0.77], [9.6, 7.49, 5.7], [0.22, 6.33, 3.53], [11.79, 8.85, 2.46], [4.23, 1.62, 1.92], [7.69, 5.54, 14.03]], "Te": [[3.45, 10.91, 3.57], [3.29, 12.53, 0.75], [14.4, 4.02, 1.71], [1.47, 3.06, 13.53], [8.53, 13.13, 12.84], [14.67, 13.75, 10.96], [6.06, 14.55, 3.22], [8.9, 6.75, 11.67], [4.7, 9.2, 5.48], [11.72, 14.12, 13.97], [6.2, 11.26, 6.43], [3.39, 0.26, 10.13], [9.4, 13.23, 6.51], [8.67, 8.76, 8.23], [10.17, 10.22, 4.54], [4.4, 2.52, 7.05], [9.48, 0.99, 6.38], [0.61, 13.85, 3.6], [2.8, 4.67, 1.7], [5.91, 12.29, 12.87], [8.09, 3.0, 9.32], [13.71, 1.96, 5.34], [5.73, 3.52, 4.81], [0.78, 4.82, 6.08], [11.5, 11.02, 11.36], [7.96, 6.55, 3.6], [2.42, 5.93, 11.13], [12.38, 9.85, 7.91], [0.65, 9.28, 5.54], [9.32, 4.52, 6.8], [10.97, 7.64, 13.42], [11.43, 1.1, 10.52], [6.73, 3.15, 1.29], [3.95, 4.91, 8.42], [7.11, 10.8, 1.16], [8.77, 12.99, 9.25], [11.8, 4.43, 7.96], [5.22, 8.25, 11.02], [14.5, 8.57, 11.25], [10.48, 3.62, 3.23], [13.98, 10.72, 3.32], [0.56, 2.82, 9.3], [4.24, 5.65, 3.89], [0.93, 0.88, 0.18], [2.33, 12.35, 7.34], [9.47, 3.09, 13.57], [8.24, 1.51, 2.94], [2.04, 0.79, 5.05], [4.12, 13.93, 5.57], [11.43, 13.94, 3.28], [7.53, 2.03, 11.93], [7.14, 10.2, 10.45], [12.37, 6.66, 4.64], [2.07, 7.38, 13.57], [9.43, 7.12, 1.24], [0.16, 11.44, 14.2], [4.86, 0.8, 14.12], [5.24, 4.32, 12.88], [2.89, 11.12, 11.18], [6.27, 14.21, 9.52], [11.67, 5.07, 1.12], [11.02, 11.01, 0.46], [6.59, 7.09, 7.5], [13.88, 7.58, 0.65], [13.23, 4.93, 12.01], [7.96, 11.74, 3.64], [2.63, 8.85, 1.86], [5.86, 7.52, 0.47], [12.38, 1.72, 14.49], [13.11, 13.48, 7.34], [1.9, 8.33, 8.03]]}}, "density": {"method": "The volume that VASP's r²SCAN+rVV10 gave after the learned potential's quench.", "known_error": "It was about 4% under the measured density in 32 chalcogenide glasses and films.", "g_per_cm3": 5.82}, "thermal_conductivity": {"method": "Calculated by the harmonic theory of Allen and Feldman, in r²SCAN+rVV10 without spin, by our plane-wave PAW DFT code. That relaxed the cell's atoms again at its volume, to 0.003 eV/Å, and found its force constants by perturbation theory, at 300 eV and Γ. They were interpolated to 4×4×4 wavevectors. The long-ranged forces of the Born charges are left out in this cell, where the filled and empty levels at that k-point, which may be a defect's, lie within 0.5 eV, and the levels there are smeared by 0.05 eV. A mode's diffusivity sums its couplings to the others by the heat flux, and we gave that sum's delta function a Gaussian's standard deviation of 0.27 meV, which is four spacings of the lower half of the modes. The modes have Bose–Einstein statistics, and the structure is frozen at every temperature. Anharmonicity, the long free paths of sound waves, any electrons' heat and a film's interfaces are left out.", "known_error": "It usually reads low, and it failed its check on changes. For about 35 chalcogenide glasses and films at room temperature, it gave a median of about 0.75 of the measured value, and 0.6 to 1.15 for eight in ten. Most bulk selenides read about 0.7, as did Ge₂Sb₂Te₅, the best-measured film, while one laboratory's films and two Te-rich glasses mostly read high. It followed the changes among bulk Ge–Ga–Se glasses, but among like tellurides it did worse than assuming none. Other temperatures are unchecked, and many such glasses soften or crystallise below 600 K.", "at_300_k_w_per_m_k": 0.151, "along_x_y_and_z_at_300_k_w_per_m_k": [0.146, 0.136, 0.171], "by_temperature_w_per_m_k": {"100 K": 0.143, "150 K": 0.148, "200 K": 0.15, "250 K": 0.151, "300 K": 0.151, "400 K": 0.152, "500 K": 0.152, "600 K": 0.152}}, "run_times": ["r²SCAN+rVV10 relaxation, perturbation theory and Allen–Feldman sums in our DFT code (100 atoms): 2,859 s on 16 vCPUs (AMD EPYC)."]}